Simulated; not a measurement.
{"formula": "LiLaP4O12", "space_group": "C2/c", "property": "spin–orbit splittings at the band edges", "method": {"name": "r²SCAN with spin–orbit coupling", "program": "dft", "known_error": "In our tests on 11 semiconductors with no atom heavier than tellurium, r²SCAN's split-off energies were typically 5% under the measured ones (in Carrier and Wei, arXiv:cond-mat/0403409), while its gaps are usually too narrow, and its spin splittings have had only one test against measurement (Sakano et al., arXiv:1205.3005)."}, "notes": ["The bands, and so the gap, were made self-consistent with spin–orbit coupling, with no atom moved.", "The crystal has an inversion, which with time reversal keeps every level twofold, so no band's spins are split.", "Coordinates of k are in the reciprocal axes of the conventional cell.", "The remaining notes are on the crystal's structure and ground state.", "The gap in r²SCAN is typically 20 to 30% too narrow, by our tests."], "values": {"r²SCAN_gap_without_the_coupling_eV": 6.2, "r²SCAN_gap_with_the_coupling_eV": 6.13, "valence_top_at": "near k = (0.25, 0, −0.33)", "conduction_bottom_at": "near k = (0.83, 0, 0)", "valence_spin_splitting_meV": 0, "valence_spin_splitting_coefficient_α_eV_Å": 0, "conduction_spin_splitting_meV": 0, "conduction_spin_splitting_coefficient_α_eV_Å": 0}, "structure": {"cell": {"a": 16.601, "b": 7.11, "c": 9.929, "beta": 126.52}, "sites": [["Li", "4e", 0, 0.1987, 0.25], ["La", "4e", 0, 0.6968, 0.25], ["P", "8f", 0.1389, 0.0618, 0.1658], ["P", "8f", 0.15, 0.3353, 0.5965], ["O", "8f", 0.0657, 0.0089, 0.2012], ["O", "8f", 0.076, 0.3926, 0.4177], ["O", "8f", 0.115, 0.2237, 0.0529], ["O", "8f", 0.1312, 0.3834, 0.7211], ["O", "8f", 0.1622, 0.1121, 0.5927], ["O", "8f", 0.2431, 0.093, 0.346]], "relaxed_in": "r²SCAN", "starting_structure": "a measured one from the Crystallography Open Database"}, "ground_state": {"method": "r²SCAN", "program": "dft", "energy_above_hull_meV_per_atom": 0, "magnetic_order": "none"}, "notes_on_the_results": {"notes": ["Without the coupling, neither edge is a threefold level that lies clear of the other bands, so no split-off energy is given."]}, "run_times": {"this_property": ["r²SCAN+SOC single point with band energies (36 atoms, 24 k-points, with a search for the band edges over many further k-points): 41 s on 16 vCPUs (AMD EPYC)."]}}